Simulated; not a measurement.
{"kind": "a ferroelectric domain wall in a random alloy", "material": "Ga₀.₈₁₇Sc₀.₁₈₃N", "phase": "wurtzite (P6₃mc), whose non-polar parent has flat hexagonal layers. That phase is assumed, and needn't be the stable one, nor switch in practice", "condition": "on its own relaxed lattice", "wall": "180° wall on (11-20), the armchair inversion boundary", "method": "Plane-wave PAW DFT at 0 K, with no applied field and no zero-point energy, in the DFT code, whose builds are named with the runs below. The main method is r²SCAN+rVV10, on whose forces the structures were relaxed. The periodic cell has 240 sites and two walls, and is 24 Å long. It holds one random arrangement (number 1), with the guests spread evenly over the planes, and its lattice is the single domain's, relaxed in the host's shape. The wall's energy is the mean of four walls, from two cells in which the domains have changed places, so that the alloy's local preference for either domain cancels. One wall was then put at four places, 1.6 Å apart, which climbing elastic bands join, with the wall held flat, so that all the rows of atoms in one plane reverse together. A wall that moves row by row meets lower barriers. The learned potential PET-MAD proposed starts and steps. It relaxed 6 shaken copies of each single domain, 11 of each place of the wall and several starting paths for each band, and DFT tried the lowest. A copy of a single domain in which a row had reversed wasn't counted, though in a rich alloy one can be lower. The values in r²SCAN, PBEsol, LDA and HSE06 are single points on the main method's structures, stretched as each one's lattice of the pure host is, which tend to agree better than separate relaxations would. In a rich alloy the pure host's stretch leaves the other methods under stress. The DFT code's energies are on a shifted 2×2×1 k-mesh, at a cutoff of 540 eV (510 in HSE06). Its search for lower electronic states was on for each of those points, which were closed shells, without spin.", "numerical_checks": "One arrangement in a small cell is only a sample. Along one series of AlScN the wall's energy strayed from a smooth trend by up to about 20%. Barriers hold only for the cell that is named, since in AlN eight lone defects' effects on one changed by 100% of their mean size, on average, in a cell of twice the area.", "series": ["The 180° wall on (11-20), the armchair inversion boundary, in GaN alloyed with Sc, in arrangement 1, changing the share of its Ga that is replaced", "The 180° wall on (11-20), the armchair inversion boundary, in GaN with about 19% of its Ga replaced, in arrangement 1, changing the guests"], "lab_check": "No measured barrier or binding energy was found, nor any directly measured wall energy, so those are unchecked. The main method met five of six marks on walls' structure and gap, which were set beforehand. At GaN's (10-10) wall one domain's Ga layers lie 7.5 pm along c from the other's N layers, against a measured 8 ± 1 (7% less), and the wall expands by 4.7 pm, against 0 ± 4, which is the miss (1.7% of the planes' spacing; Labat et al., doi:10.1021/acsnano.5b03857). That plane is lower than (11-20), as is seen. The gap there is unchanged within 0.4%, where luminescence suggests a fall of 0.55% (arXiv:1607.04036). That met its mark only barely, so small changes of a gap shouldn't be trusted. In GaN with 31% Sc, the steps between facing columns are 2% larger for the metals, and 15% smaller for N, than those imaged in a film that its authors modelled at that share (arXiv:2312.08645).", "wall_energy_mJ_per_m2": {"r²SCAN+rVV10": 319, "r²SCAN": 300, "PBEsol": 293, "LDA": 318, "HSE06": 289}, "mean_barrier_of_the_three_steps_in_both_directions_mJ_per_m2": {"r²SCAN+rVV10": 253, "r²SCAN": 252, "PBEsol": 238, "LDA": 253, "HSE06": 252}, "agreement": "The methods agree on the sign of the wall's energy, and span 9% of the largest value. The methods agree on the sign of the mean barrier to one step of the wall, and span 6% of the largest value.", "frame": "The wall lies in the xy plane, with the domain A above it and B below, and a step moves it upwards, so that B grows. From the non-polar parent, A's cations are shifted against its anions towards +x, and B's towards −x, and at a 90° wall both towards +z as well. A row is a line of atoms along x.", "steps": [{"band": 1, "cations_in_the_rows_that_reverse": {"Ga": 7, "Sc": 1}, "barrier_upwards_and_downwards_eV": {"r²SCAN+rVV10": [1.996, 1.894], "r²SCAN": [1.991, 1.895], "PBEsol": [1.877, 1.78], "LDA": [1.963, 1.861], "HSE06": [1.995, 1.898]}}, {"band": 2, "cations_in_the_rows_that_reverse": {"Ga": 6, "Sc": 2}, "barrier_upwards_and_downwards_eV": {"r²SCAN+rVV10": [1.622, 1.633], "r²SCAN": [1.622, 1.633], "PBEsol": [1.552, 1.566], "LDA": [1.621, 1.623], "HSE06": [1.63, 1.633]}}, {"band": 3, "cations_in_the_rows_that_reverse": {"Ga": 7, "Sc": 1}, "barrier_upwards_and_downwards_eV": {"r²SCAN+rVV10": [1.84, 2.054], "r²SCAN": [1.846, 2.051], "PBEsol": [1.735, 1.925], "LDA": [1.8, 2.014], "HSE06": [1.854, 2.057]}}], "in_r²SCAN+rVV10": {"lattice_Å": {"a": 3.241, "c": 5.198}, "shift_between_the_domains_as_a_share_of_the_pure_host's": 0.971, "wall's_area_in_the_cell_Å2": 116.7, "pure_host's_wall_energy_mJ_per_m2": 398, "bonds_and_charges": {"about": "An ion's neighbours are the counter-ions within 1.27 times the mean of its three shortest bonds.", "in_a_single_domain": {"Ga": {"ions_by_number_of_neighbours": {"4": 98}, "shortest_mean_longest_bond_Å": [1.913, 1.954, 2.024], "least_and_most_Bader_charge": [1.63, 1.67]}, "N": {"least_and_most_Bader_charge": [-1.79, -1.66]}, "Sc": {"ions_by_number_of_neighbours": {"4": 22}, "shortest_mean_longest_bond_Å": [2.024, 2.067, 2.098], "least_and_most_Bader_charge": [1.87, 1.9]}}, "within_2.9_Å_of_the_walls": {"Ga": {"ions_by_number_of_neighbours": {"4": 53}, "shortest_mean_longest_bond_Å": [1.886, 1.95, 2.042], "least_and_most_Bader_charge": [1.64, 1.67]}, "N": {"least_and_most_Bader_charge": [-1.79, -1.66]}, "Sc": {"ions_by_number_of_neighbours": {"4": 11}, "shortest_mean_longest_bond_Å": [1.999, 2.06, 2.111], "least_and_most_Bader_charge": [1.87, 1.9]}}}}, "gap_on_the_k-mesh,_which_misses_Γ,_in_a_single_domain_and_with_the_walls_eV": {"r²SCAN+rVV10": [3.41, 3.32], "HSE06": [4.22, 4.13]}, "structure_in_r²SCAN+rVV10": {"about": "The atoms within 2.9 Å of the plane where the domains were joined, in Å.", "cell": [[10.397, 0.0, 0.0], [0.0, 11.226, 0.0], [-0.005, 2.815, 24.416]], "atoms": ["Ga -0.366 4.589 -2.450", "Ga 2.195 6.430 -2.411", "N 0.238 6.454 -2.435", "N 2.774 4.561 -2.446", "Ga -0.410 10.207 -2.430", "Ga 2.202 0.856 -2.424", "N 0.242 0.838 -2.461", "N 2.853 10.267 -2.360", "Sc 4.860 4.590 -2.481", "Ga 7.466 6.469 -2.414", "N 5.542 6.515 -2.324", "N 8.062 4.610 -2.490", "Sc 4.923 10.224 -2.451", "Ga 7.467 0.884 -2.528", "N 5.545 0.928 -2.595", "N 8.017 10.211 -2.420", "Ga -0.339 1.815 -0.875", "Ga 2.206 3.626 -0.845", "N 0.224 3.654 -0.844", "N 2.780 1.794 -0.823", "Ga -0.313 7.428 -0.849", "Ga 2.246 9.240 -0.850", "N 0.256 9.265 -0.874", "N 2.814 7.393 -0.843", "Sc 4.888 1.770 -0.859", "Ga 7.500 3.678 -0.871", "N 5.526 3.663 -0.830", "N 8.059 1.848 -0.964", "Ga 4.814 7.438 -0.809", "Ga 7.450 9.184 -0.838", "N 5.483 9.200 -0.766", "N 8.118 7.393 -0.862", "Ga 0.329 10.215 0.833", "Ga 2.906 0.784 0.862", "N -0.204 0.853 0.847", "N 2.316 10.181 0.860", "Ga 0.313 4.616 0.869", "Ga 2.889 6.456 0.884", "N -0.237 6.451 0.857", "N 2.324 4.601 0.864", "Ga 5.541 10.126 0.919", "Sc 8.088 0.838 0.842", "N 4.919 0.698 0.891", "N 7.520 10.119 0.854", "Sc 5.539 4.672 0.922", "Ga 8.175 6.447 0.850", "N 4.844 6.577 0.903", "N 7.648 4.596 0.868", "Ga 0.375 7.376 2.444", "Ga 2.953 9.265 2.442", "N -0.318 9.185 2.333", "N 2.323 7.401 2.484", "Ga 0.377 1.818 2.449", "Ga 2.913 3.660 2.471", "N -0.250 3.669 2.470", "N 2.356 1.779 2.462", "Ga 5.522 7.428 2.462", "Ga 8.145 9.218 2.403", "N 4.911 9.259 2.516", "N 7.467 7.412 2.368", "Sc 5.460 1.748 2.564", "Ga 8.187 3.639 2.491", "N 4.832 3.687 2.572", "N 7.524 1.827 2.549"]}, "run_times": ["r²SCAN+rVV10 relaxation of the unit cell, with starts or steps proposed by the learned potential PET-MAD, and its Berry phases (4 atoms): 25 s on 8 vCPUs (AMD EPYC).", "r²SCAN+rVV10 relaxations and elastic bands of a clean wall in the DFT code, with starts or steps proposed by the learned potential PET-MAD (60 atoms): 821 s on 8 vCPUs (AMD EPYC).", "r²SCAN+rVV10 single points, with a search for lower electronic states (60 atoms): 89 s on 8 vCPUs (AMD EPYC).", "r²SCAN+rVV10 relaxations of the alloy's two single domains, in the DFT code, with starts or steps proposed by the learned potential PET-MAD (240 atoms): 449 s on 16 vCPUs (Intel Xeon).", "r²SCAN+rVV10 relaxations of the alloy with the wall at one place, in the DFT code, with starts or steps proposed by the learned potential PET-MAD, 5 runs (240 atoms): 213 to 341 s each on 16 vCPUs (AMD EPYC).", "r²SCAN+rVV10 elastic bands of one step of the wall, in the DFT code, with starts or steps proposed by the learned potential PET-MAD, 3 runs (240 atoms): 2,105 to 3,818 s each on 16 vCPUs (AMD EPYC, Intel Xeon).", "r²SCAN+rVV10 single points, with a search for lower electronic states (240 atoms): 2,802 s on 16 vCPUs (AMD EPYC).", "r²SCAN relaxation of the unit cell, with starts or steps proposed by the learned potential PET-MAD, and its Berry phases (4 atoms): 25 s on 8 vCPUs (AMD EPYC).", "r²SCAN single points, with a search for lower electronic states (240 atoms): 3,111 s on 16 vCPUs (Intel Xeon).", "PBEsol relaxation of the unit cell, with starts or steps proposed by the learned potential PET-MAD, and its Berry phases (4 atoms): 22 s on 8 vCPUs (AMD EPYC).", "PBEsol single points, with a search for lower electronic states (240 atoms): 824 s on 16 vCPUs (AMD EPYC).", "LDA relaxation of the unit cell, with starts or steps proposed by the learned potential PET-MAD, and its Berry phases (4 atoms): 28 s on 8 vCPUs (AMD EPYC).", "LDA single points, with a search for lower electronic states (240 atoms): 797 s on 16 vCPUs (Intel Xeon).", "HSE06 relaxation of the unit cell, with starts or steps proposed by the learned potential PET-MAD (4 atoms): 28 s on 8 vCPUs (AMD EPYC).", "HSE06 single points, with a search for lower electronic states (240 atoms): 318 s on one H100."]}